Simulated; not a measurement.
{"formula": "Sc4CoCu2", "space_group": "Cmmm", "property": "altermagnetism and spin splitting", "method": {"name": "r²SCAN", "program": "dft", "known_error": "Its classing of a given order agreed with a second analysis for all 137 antiferromagnets in our tests, so it is as sure as the calculated order and structure."}, "notes": ["The remaining notes are on the crystal's structure and ground state.", "r²SCAN puts the magnetic metals Cr, Fe and Co too low in energy beside many of their compounds, so one that has been made can seem unstable, most of all where that element is among its competing phases.", "r²SCAN can give a metal moments that are too large, or that the real one lacks, and can choose the wrong order."], "structure": {"cell": {"a": 6.426, "b": 9.056, "c": 4.426}, "sites": [["Sc", "4e", 0.25, 0.25, 0], ["Sc", "4h", 0.2506, 0, 0.5], ["Co", "2a", 0, 0, 0], ["Cu", "4j", 0, 0.2333, 0.5]], "relaxed_in": "r²SCAN", "starting_structure": "a calculated one from the Alexandria database"}, "values": {"is_altermagnet": false, "largest_spin_moment_within_a_sphere_μB": 1.17}, "ground_state": {"method": "r²SCAN", "program": "dft", "energy_above_hull_meV_per_atom": 91, "magnetic_order": "antiferromagnetic"}, "notes_on_the_results": {"notes": ["In the calculated order, spins are opposed in all of the Co–Co pairs at 4.43 Å and in all at 5.55 Å. The real crystal's pattern can be another.", "It isn't an altermagnet, since a translation takes one spin's atoms to the other's, which makes the two spins' bands the same at every k-point. None of the orders that were searched is one."]}}